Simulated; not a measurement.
{"formula": "Nb4ZnSnC2", "space_group": "P-6m2", "property": "relaxed structure and formation energy", "method": {"name": "r²SCAN", "program": "dft", "known_error": "On alloys and other crystals with few anions or none in our tests, it missed measured formation enthalpies by 0.05 eV per atom and volumes by 1.5% on average. Its competing phases and elements may have used any of our builds. Put on one zero, their energies agreed within 0.13 meV per atom in nine of ten, but about one magnetic run in fifty ended in another state."}, "notes": ["A learned potential took the relaxation's first steps, and DFT finished it. No distortion of lower symmetry was looked for, except any that an order of spins or orbitals brings, so the crystal may be unstable against one.", "The values with spin–orbit coupling rest on a further run, with no atom moved. All the others leave it out.", "The hull is built from a list of measured and predicted phases of these elements, in the same method. Most of those were relaxed by a learned potential and then loosely by DFT, which in a few left the potential's cell as it was.", "In our tests the cohesive energies of 22 transition metals missed by 0.4 eV per atom on average, and a compound carries its elements' errors in proportion.", "The states at the Fermi level are averaged over about 0.1 eV.", "A label such as Nb1 counts that element's sites, in the structure's order.", "Our list of phases has no other structure of this formula, so none was compared.", "r²SCAN puts grey tin, the reference for Sn, about 0.1 eV per atom too far below white tin, the metal (against the real difference in Mehl et al., arXiv:2010.07168). So a metal's formation energy can be about 0.1 eV too high for each Sn atom, as our fit to measured intermetallics also finds, with a wide scatter. That changes its energy above the hull only where elemental Sn is a competing phase."], "structure": {"cell": {"a": 3.196, "c": 13.741}, "sites": [["Nb", "2g", 0, 0, 0.3302], ["Nb", "2h", "1/3", "2/3", 0.159], ["Zn", "1a", 0, 0, 0], ["Sn", "1d", "1/3", "2/3", 0.5], ["C", "2i", "2/3", "1/3", 0.2424]], "relaxed_in": "r²SCAN", "before_relaxation": {"source": "a calculated one from the Open Quantum Materials Database", "space_group": "P-6m2", "cell": {"a": 3.211, "c": 13.849}, "sites": [["Nb", "2g", 0, 0, 0.3304], ["Nb", "2h", "1/3", "2/3", 0.1598], ["Zn", "1a", 0, 0, 0], ["Sn", "1d", "1/3", "2/3", 0.5], ["C", "2i", "2/3", "1/3", 0.2432]]}}, "values": {"formation_energy_eV_per_atom": -0.442, "energy_above_hull_meV_per_atom": 57, "cohesive_energy_eV_per_atom": 6.15, "band_gap_eV": 0.0, "states_at_fermi_level_per_eV_per_atom": 0.52, "unenhanced_sommerfeld_coefficient_mJ_per_K2_per_mol_of_atoms": 1.22, "density_g_per_cm3": 7.92, "volume_Å3_per_atom": 15.2, "magnetic_order": "none", "formation_energy_with_spin_orbit_eV_per_atom": -0.443, "band_gap_with_spin_orbit_eV": 0.0, "states_at_fermi_level_with_spin_orbit_per_eV_per_atom": 0.51, "dimensions_of_bonding": 3, "is_polar": false, "nearest_neighbours_Å": {"Nb–C": 2.17, "Nb–Zn": 2.86, "Nb–Sn": 2.97}, "neighbours": {"Nb1": "3 C at 2.20 Å, 3 Sn at 2.97 Å and 9 Nb (3 at 2.99 and 6 at 3.20 Å)", "Nb2": "3 C at 2.17 Å, 3 Zn at 2.86 Å and 9 Nb (3 at 2.99 and 6 at 3.20 Å)", "Zn": "6 Nb at 2.86 Å and 6 Zn at 3.20 Å [anticuboctahedron]", "Sn": "6 Nb at 2.97 Å and 6 Sn at 3.20 Å [anticuboctahedron]", "C": "6 Nb (3 at 2.17 and 3 at 2.20 Å) [CNb₆ octahedron, angles 86 to 95°]"}, "lowest_mixture_of_other_formulas": [{"formula": "Nb2SnC", "space_group": "P6_3/mmc", "share_of_atoms": 0.5, "formation_energy_eV_per_atom": -0.486, "structure_is_from": "the Materials Project"}, {"formula": "Nb3Zn3C", "space_group": "Fd-3m", "share_of_atoms": 0.292, "formation_energy_eV_per_atom": -0.413, "structure_is_from": "Alexandria"}, {"formula": "Nb6C5", "space_group": "C2/m", "share_of_atoms": 0.115, "formation_energy_eV_per_atom": -0.699, "structure_is_from": "the Materials Project"}, {"formula": "Nb2C", "space_group": "Pnma", "share_of_atoms": 0.094, "formation_energy_eV_per_atom": -0.591, "structure_is_from": "the Materials Project"}], "energy_above_that_mixture_meV_per_atom": 57}, "notes_on_the_results": {"notes": ["Through its 3 C, each Nb shares edges with 3 Nb, and corners with 9 Nb (Nb–C–Nb 93 to 179°). That count leaves out Zn and Sn.", "The formation energy is relative to bcc Nb, hcp Zn, grey Sn and graphite.", "No lower state came from starting with parallel spins."]}, "run_times": {"relaxation_and_ground_state": ["The learned potential PET-MAD, first guess at the structure, which DFT may not use (8 atoms): 12 s on 4 vCPUs (Intel Xeon).", "r²SCAN single point, 5 runs (8 atoms): from 8 s (363 k-points, light settings) to 18 s (1,024 k-points) on 4 vCPUs, summing to 66 s.", "r²SCAN relaxation (8 atoms, 432 k-points, 6 steps): 22 s on 4 vCPUs (AMD EPYC).", "r²SCAN relaxation (8 atoms, 1,024 k-points, 4 steps): 11 s on 16 vCPUs (AMD EPYC).", "r²SCAN single point with band energies (8 atoms, 432 k-points, bands at 164 k-points): 27 s on 4 vCPUs (AMD EPYC).", "r²SCAN single point with density of states (8 atoms, 243 k-points, 1,944-point k-mesh for the density of states): 26 s on 4 vCPUs (AMD EPYC).", "r²SCAN+SOC single point with density of states (8 atoms, 243 k-points, 1,944-point k-mesh for the density of states): 21 s on 16 vCPUs (AMD EPYC).", "Together these used 19 vCPU-minutes."]}}